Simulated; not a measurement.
{"formula": "LaMg5Ag4", "space_group": "P4/mmm", "property": "Bader charges", "method": {"name": "r²SCAN, with Bader's analysis of the density", "program": "our DFT code", "known_error": "In our tests on over 100 crystals, our DFT code's and VASP's mean charges of an element differed by 0.01 e in the median, and by about 0.3 e at most, in perchlorates, where our DFT code's match a calculation with all the electrons."}, "notes": ["Sites are numbered by element in the order of the structure's list, and are given only where an element's atoms differ by 0.05 e or more.", "A Bader charge is not an oxidation state: in a salt it's usually smaller, and in an alloy it also counts how the atoms share the space.", "Our own script averages the atoms' charges, and gives any maximum of the density on a bond between two like atoms of a non-metal or metalloid to those atoms.", "Electrons between the atoms, as in an electride, count as an atom's unless the density has a maximum there."], "structure": {"cell": {"a": 3.322, "c": 18.487}, "sites": [["La", "1a", 0, 0, 0], ["Mg", "1d", 0.5, 0.5, 0.5], ["Mg", "2h", 0.5, 0.5, 0.1446], ["Mg", "2h", 0.5, 0.5, 0.3221], ["Ag", "2g", 0, 0, 0.2326], ["Ag", "2g", 0, 0, 0.4116]], "relaxed_in": "r²SCAN", "starting_structure": "a calculated one from the Alexandria database"}, "values": {"mean_charges_e": {"La": 0.33, "Mg": 1.27, "Ag": -1.67}, "charges_of_unlike_sites_e": {"Mg1": 1.55, "Mg2": 0.85, "Mg3": 1.55, "Ag1": -1.78, "Ag2": -1.56}, "mean_basin_volumes_Å3": {"La": 31.6, "Mg": 9.3, "Ag": 31.5}}, "ground_state": {"method": "r²SCAN", "program": "our DFT code", "energy_above_hull_meV_per_atom": 44, "magnetic_order": "none"}, "run_times": {"this_property": ["Our DFT code, r²SCAN single point with Bader charges (10 atoms, 484 k-points): 17 s on 4 vCPUs (AMD EPYC)."]}}